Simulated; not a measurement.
{"formula": "TiFeP", "space_group": "Pnma", "property": "shifts of the vibrations at Γ with pressure", "method": {"name": "harmonic modes at Γ, from force constants by displacements in r²SCAN, in cells with 2% less and more volume, with the shape and atoms relaxed, in the same magnetic order", "program": "The DFT code, with our own scripts for the modes and their slopes", "known_error": "In our only test on a metal, Sb, the slope was nearly twice the measured one, while in 14 insulators without moments, half of 62 measured slopes, all under 10 cm⁻¹ per GPa, were met within 0.4."}, "notes": ["A Grüneisen parameter is −d ln ν/d ln V, and a slope is that times the frequency over the bulk modulus, both at zero pressure and 0 K.", "In our tests, two codes' Grüneisen parameters differed by up to 0.15 for lines above 170 cm⁻¹, and mostly by up to 0.4 for those from 90 to 150, and none under 90 was compared. For a line near 90 cm⁻¹ that pressure softens fast, they were −5.9 and −4.4.", "In our tests on 20 non-magnetic metals in r²SCAN, 1.5 times the k-points along each axis changed the highest line's Grüneisen parameter by 3% or less in 18, and by 10 and 14% in the other two.", "The k-points can move a metal's low modes far: in our tests a denser mesh raised one by half in one metal, and made a large imaginary one real in another.", "The remaining notes are on the crystal's structure and ground state.", "r²SCAN puts the magnetic metals Cr, Fe and Co too low in energy beside many of their compounds, so one that has been made can seem unstable, most of all where that element is among its competing phases.", "r²SCAN can give a metal moments that are too large, or that the real one lacks, and can choose the wrong order."], "caution": "Some of these results are doubtful; see the notes after them.", "structure": {"cell": {"a": 6.115, "b": 3.433, "c": 7.19}, "sites": [["Ti", "4c", 0.0344, 0.25, 0.1691], ["Fe", "4c", 0.1356, 0.25, 0.5634], ["P", "4c", 0.2604, 0.25, 0.8688]], "relaxed_in": "r²SCAN", "starting_structure": "a calculated one from the Materials Project"}, "values": {"highest_mode_slope_cm-1_per_GPa": 3.9, "highest_mode_gruneisen_parameter": 1.59, "least_gruneisen_parameter_of_modes_from_50_cm-1": 0.95, "modes": [{"frequency_cm-1": 148, "symmetry": "Au", "allowed_in": "neither Raman nor infrared", "gruneisen_parameter": 1.9, "slope_cm-1_per_GPa": 1.7, "kinetic_energy_and_motion": "Fe 89%"}, {"frequency_cm-1": 162, "symmetry": "Ag", "allowed_in": "Raman", "gruneisen_parameter": 2.9, "slope_cm-1_per_GPa": 2.8, "kinetic_energy_and_motion": "Fe 43%, Ti 31%, P 26%"}, {"frequency_cm-1": 162, "symmetry": "B1u", "allowed_in": "infrared", "gruneisen_parameter": 2.0, "slope_cm-1_per_GPa": 2.0, "kinetic_energy_and_motion": "Fe 69%, Ti 18%"}, {"frequency_cm-1": 164, "symmetry": "B1g", "allowed_in": "Raman", "gruneisen_parameter": 1.3, "slope_cm-1_per_GPa": 1.3, "kinetic_energy_and_motion": "Ti 62%, P 30%"}, {"frequency_cm-1": 181, "symmetry": "Ag", "allowed_in": "Raman", "gruneisen_parameter": 1.35, "slope_cm-1_per_GPa": 1.5, "kinetic_energy_and_motion": "Ti 51%, P 32%, Fe 17%"}, {"frequency_cm-1": 192, "symmetry": "B1g", "allowed_in": "Raman", "gruneisen_parameter": 2.13, "slope_cm-1_per_GPa": 2.5, "kinetic_energy_and_motion": "Fe 82%, Ti 17%"}, {"frequency_cm-1": 194, "symmetry": "B2g", "allowed_in": "Raman", "gruneisen_parameter": 1.2, "slope_cm-1_per_GPa": 1.4, "kinetic_energy_and_motion": "Ti 60%, Fe 27%"}, {"frequency_cm-1": 199, "symmetry": "B3g", "allowed_in": "Raman", "gruneisen_parameter": 1.68, "slope_cm-1_per_GPa": 2.0, "kinetic_energy_and_motion": "Fe 87%"}, {"frequency_cm-1": 204, "symmetry": "B3u", "allowed_in": "infrared", "gruneisen_parameter": 2.04, "slope_cm-1_per_GPa": 2.5, "kinetic_energy_and_motion": "Fe 59%, Ti 33%"}, {"frequency_cm-1": 216, "symmetry": "B2u", "allowed_in": "infrared", "gruneisen_parameter": 1.93, "slope_cm-1_per_GPa": 2.5, "kinetic_energy_and_motion": "Fe 53%, Ti 45%"}, {"frequency_cm-1": 227, "symmetry": "B3u", "allowed_in": "infrared", "gruneisen_parameter": 1.72, "slope_cm-1_per_GPa": 2.4, "kinetic_energy_and_motion": "Ti 62%, Fe 28%"}, {"frequency_cm-1": 230, "symmetry": "Au", "allowed_in": "neither Raman nor infrared", "gruneisen_parameter": 1.69, "slope_cm-1_per_GPa": 2.3, "kinetic_energy_and_motion": "Ti 99%"}, {"frequency_cm-1": 231, "symmetry": "B3g", "allowed_in": "Raman", "gruneisen_parameter": 2.0, "slope_cm-1_per_GPa": 2.8, "kinetic_energy_and_motion": "Ti 99%"}, {"frequency_cm-1": 236, "symmetry": "B2g", "allowed_in": "Raman", "gruneisen_parameter": 1.48, "slope_cm-1_per_GPa": 2.1, "kinetic_energy_and_motion": "Fe 90%"}, {"frequency_cm-1": 241, "symmetry": "B1u", "allowed_in": "infrared", "gruneisen_parameter": 1.48, "slope_cm-1_per_GPa": 2.1, "kinetic_energy_and_motion": "Ti 49%, Fe 40%"}, {"frequency_cm-1": 244, "symmetry": "Ag", "allowed_in": "Raman", "gruneisen_parameter": 1.15, "slope_cm-1_per_GPa": 1.7, "kinetic_energy_and_motion": "Fe 72%, Ti 27%"}, {"frequency_cm-1": 258, "symmetry": "B2g", "allowed_in": "Raman", "gruneisen_parameter": 0.95, "slope_cm-1_per_GPa": 1.5, "kinetic_energy_and_motion": "Ti 79%, Fe 20%"}, {"frequency_cm-1": 262, "symmetry": "B2g", "allowed_in": "Raman", "gruneisen_parameter": 1.77, "slope_cm-1_per_GPa": 2.8, "kinetic_energy_and_motion": "Fe 52%, Ti 37%"}, {"frequency_cm-1": 264, "symmetry": "B3u", "allowed_in": "infrared", "gruneisen_parameter": 1.86, "slope_cm-1_per_GPa": 3.0, "kinetic_energy_and_motion": "Fe 57%, Ti 41%"}, {"frequency_cm-1": 268, "symmetry": "Ag", "allowed_in": "Raman", "gruneisen_parameter": 1.63, "slope_cm-1_per_GPa": 2.6, "kinetic_energy_and_motion": "Ti 58%, Fe 41%"}, {"frequency_cm-1": 283, "symmetry": "B1u", "allowed_in": "infrared", "gruneisen_parameter": 1.71, "slope_cm-1_per_GPa": 2.9, "kinetic_energy_and_motion": "Ti 79%, Fe 20%"}, {"frequency_cm-1": 359, "symmetry": "B2g", "allowed_in": "Raman", "gruneisen_parameter": 1.55, "slope_cm-1_per_GPa": 3.4, "kinetic_energy_and_motion": "P 82%; stretches Fe–P"}, {"frequency_cm-1": 362, "symmetry": "B3u", "allowed_in": "infrared", "gruneisen_parameter": 1.62, "slope_cm-1_per_GPa": 3.5, "kinetic_energy_and_motion": "P 79%, Ti 17%; stretches Fe–P"}, {"frequency_cm-1": 363, "symmetry": "B3g", "allowed_in": "Raman", "gruneisen_parameter": 1.67, "slope_cm-1_per_GPa": 3.7, "kinetic_energy_and_motion": "P 87%; stretches Fe–P"}, {"frequency_cm-1": 365, "symmetry": "Au", "allowed_in": "neither Raman nor infrared", "gruneisen_parameter": 1.66, "slope_cm-1_per_GPa": 3.7, "kinetic_energy_and_motion": "P 88%; stretches Fe–P"}, {"frequency_cm-1": 366, "symmetry": "Ag", "allowed_in": "Raman", "gruneisen_parameter": 1.57, "slope_cm-1_per_GPa": 3.5, "kinetic_energy_and_motion": "P 67%, Ti 28%"}, {"frequency_cm-1": 377, "symmetry": "B2g", "allowed_in": "Raman", "gruneisen_parameter": 1.29, "slope_cm-1_per_GPa": 2.9, "kinetic_energy_and_motion": "P 83%; stretches Fe–P"}, {"frequency_cm-1": 385, "symmetry": "B1u", "allowed_in": "infrared", "gruneisen_parameter": 1.39, "slope_cm-1_per_GPa": 3.2, "kinetic_energy_and_motion": "P 80%; stretches Fe–P"}, {"frequency_cm-1": 390, "symmetry": "B3u", "allowed_in": "infrared", "gruneisen_parameter": 1.45, "slope_cm-1_per_GPa": 3.4, "kinetic_energy_and_motion": "P 78%; stretches Fe–P"}, {"frequency_cm-1": 393, "symmetry": "B2u", "allowed_in": "infrared", "gruneisen_parameter": 1.74, "slope_cm-1_per_GPa": 4.1, "kinetic_energy_and_motion": "P 75%, Ti 20%; stretches Fe–P"}, {"frequency_cm-1": 403, "symmetry": "B1g", "allowed_in": "Raman", "gruneisen_parameter": 1.78, "slope_cm-1_per_GPa": 4.3, "kinetic_energy_and_motion": "P 69%, Ti 21%; stretches Fe–P"}, {"frequency_cm-1": 409, "symmetry": "B1u", "allowed_in": "infrared", "gruneisen_parameter": 1.5, "slope_cm-1_per_GPa": 3.7, "kinetic_energy_and_motion": "P 72%, Fe 20%; stretches Fe–P"}, {"frequency_cm-1": 410, "symmetry": "Ag", "allowed_in": "Raman", "gruneisen_parameter": 1.59, "slope_cm-1_per_GPa": 3.9, "kinetic_energy_and_motion": "P 73%, Fe 22%; stretches Fe–P"}], "bulk_modulus_GPa": 166, "percent_change_of_axes_for_1_percent_of_volume": {"a": 0.3, "b": 0.29, "c": 0.41}}, "ground_state": {"method": "r²SCAN", "program": "dft", "energy_above_hull_meV_per_atom": 16, "magnetic_order": "antiferromagnetic"}, "notes_on_the_results": {"notes": ["If it's really a metal, free electrons largely hide the infrared lines.", "A separate calculation of its harmonic spectrum, by frozen waves, found no imaginary mode at its own wavevectors.", "The remaining notes are on the crystal's structure and ground state.", "The crystal lies 16 meV per atom above another structure of this formula, one from the Materials Project in space group P-62m."]}, "run_times": {"this_property": ["r²SCAN relaxation in a fixed cell, 6 runs (12 atoms, 588 k-points, spin-polarised): from 34 s (2 steps) to 64 s (4 steps) on 16 vCPUs (AMD EPYC), summing to 5.0 min.", "r²SCAN finite-difference Γ-point phonons with their ground state, 3 runs (12 atoms, 588 k-points, spin-polarised): 27 to 30 min each on 16 vCPUs (AMD EPYC), summing to 86 min.", "Together these used 24 vCPU-hours."]}}